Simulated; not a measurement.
{"formula": "Ag2Cr2TiS6", "space_group": "P-31m", "property": "lattice thermal conductivity", "of": {"temperature_K": 300}, "method": {"name": "the phonons' Boltzmann equation with three-phonon, four-phonon and isotope scattering but none by spins, and wave-like tunnelling between branches, on forces from r²SCAN", "program": "The DFT code, phono3py 4.13 and FourPhonon 1.3, with our own scripts for the force constants", "known_error": "In our tests near 300 K, some in PBEsol, crystals that were too anharmonic for this method or had imaginary modes came out at 0.3 to 4 times the measured value."}, "notes": ["The crystal is taken as perfectly ordered, and any mixing of its elements on one kind of site, as in a solid solution, would usually lower the conductivity, and greatly if their masses differ widely.", "The forces are those of the antiferromagnetic state that was calculated, at 0 K. Heat that the spins carry is left out, and so is their scattering of phonons. That scattering would lower the lattice's part, above all where the spins are disordered. In our test at 300 K, MnF₂, MnO and MnTe, and NiO and Fe₂O₃ with a U, came out at 0.7 to 1.4 times their measured conductivities, but Cr₂O₃ at 3.4 times.", "Wavevectors q are in the reciprocal axes of the conventional cell.", "The remaining notes are on the crystal's structure and ground state.", "r²SCAN can choose the wrong magnetic order, or give one to a crystal that really has none."], "caution": "Some of these results are doubtful; see the notes after them.", "structure": {"cell": {"a": 6.037, "c": 6.423}, "sites": [["Ag", "2c", "1/3", "2/3", 0], ["Cr", "2d", "1/3", "2/3", 0.5], ["Ti", "1b", 0, 0, 0.5], ["S", "6k", 0.3338, 0, 0.2886]], "relaxed_in": "r²SCAN", "starting_structure": "a calculated one from the Alexandria database"}, "values": {"conductivity_W_per_m_K": null}, "ground_state": {"method": "r²SCAN", "program": "dft", "energy_above_hull_meV_per_atom": 24, "magnetic_order": "antiferromagnetic"}, "notes_on_the_results": {"notes": ["The conductivity isn't settled, since at 300 K the calculated widths of its phonons are on average 8.3% of their frequencies, and we trust this perturbation theory only up to 8%. The fitted force constants give no imaginary phonon.", "The solution itself came to 0.86 W/(m K), as a mean over directions. That and the figures below may be far off, and count as no values. In our tests, crystals that were too anharmonic mostly came out at 0.4 to 0.9 times their measured conductivities, but CuI at 4 times. The force constants were fitted to the forces in 48 randomly displaced supercells, with Born charges found by perturbation theory with PBEsol+U, on the crystal as relaxed in that, with a U of 2.8 eV on Cr.", "By direction, the solution came to 1.03 W/(m K) in the plane of a and b, and 0.52 along c.", "The heat capacity is 2.05 MJ/(m³ K). In displacements as large as classical thermal motion's, the cubic forces are 19% of the harmonic ones. The strongest bonds set that figure, which says little of a loosely held atom. Over all the modes, most of which carry little heat, the phonons' widths are on average 8.3% of their frequencies. Four-phonon collisions make 27% of the scattering of those that carry the heat.", "Half of the heat is carried by phonons below 90 cm⁻¹, and nine tenths below 275, in a spectrum that reaches 375 and whose widest gap runs from 199 to 232. Half is carried by free paths of over 1.4 nm, in modes that hold 5.0% of the heat capacity. Half is carried by phonons that are faster than 1.8 km/s, and half by those that live longer than 0.79 ps. These medians follow whichever modes still carry the heat, so more scattering can raise them.", "By frequency, in steps of 50 cm⁻¹ from zero, the shares of the heat are 36, 19, 18, 14, 1, 5 and 6%, with 1% above 350. By branch, counted from the lowest at each wavevector, the first 6 carry 9, 15, 8, 3, 6 and 5%, and the other 27 together 55%.", "These are the 8 modes with the largest shares of the heat on this mesh of 729 wavevectors, each with its number of equivalent wavevectors, its frequency, speed and lifetime, and their joint share: branch 2 at q = (1/9, 0, 0), ×6, 20 cm⁻¹, 2.3 km/s, 19 ps, 6.1%; branch 2 at q = (1/9, 0, 1/9), ×12, 22 cm⁻¹, 2.3 km/s, 10 ps, 5.6%; branch 1 at q = (1/9, 0, 1/9), ×12, 21 cm⁻¹, 2.1 km/s, 6.9 ps, 3.2%; branch 3 at q = (0, 0, 1/9), ×2, 27 cm⁻¹, 4.6 km/s, 6.7 ps, 2.5%; branch 3 at q = (1/9, 0, 0), ×6, 34 cm⁻¹, 3.1 km/s, 3.6 ps, 2.2%; branch 3 at q = (1/9, 0, 1/9), ×12, 37 cm⁻¹, 2.8 km/s, 1.5 ps, 1.2%; branch 9 at q = (2/9, 1/9, 0), ×12, 116 cm⁻¹, 4.0 km/s, 0.99 ps, 1.1%; branch 6 at q = (1/9, 0, 4/9), ×12, 55 cm⁻¹, 4.0 km/s, 0.92 ps, 1.0%. The modes nearest Γ also stand for the longer waves that the mesh misses, so their shares, and those of the lowest frequencies, depend on the mesh. The four-phonon rates are sampled at random, so the lifetime and share of a mode that is scattered mostly that way can be far off.", "It would be 28% higher without four-phonon scattering, the same with one isotope of each element, and the same by relaxation times. Tunnelling between modes gives 40% of it, or 0.34 W/(m K), which is left out of the shares of the heat above. Our own correction for the longest sound waves, which phono3py's mesh samples poorly, gives 5% of the conductivity. In grains of 100 nm, whose walls scatter every phonon, it is 0.82 W/(m K), or 95% as much. That includes 0.34 W/(m K) of tunnelling, which was calculated again with the walls' scattering added to the modes' widths. Of the heat in those grains, tunnelling aside, half is carried below 94 cm⁻¹ and nine tenths below 281, and the lowest three branches carry 28%. With tunnelling, the conductivity within such a grain is 1.00 W/(m K) along a, 1.00 along b and 0.48 along c. Tunnelling isn't calculated again for the mean values without four-phonon scattering and with one isotope of each element, but is held at 0.34 W/(m K).", "By the fitted force constants, the lowest optical mode at Γ is 49 cm⁻¹, moving the atoms mostly perpendicular to c, with 99% of its kinetic energy on Ag; and the lowest mode of the waves that double the cell, at M, is 20 cm⁻¹, moving the atoms mostly perpendicular to c, with 79% of its kinetic energy on Ag and 16% on Ti. Under 40 cm⁻¹ the fit can be off by tens of cm⁻¹, and can hide a weak instability. A mode can be low because its atoms are heavy, so these shares needn't show which atom is held most loosely.", "At 300 K its phonons are strongly damped. Heat then also shifts their frequencies, which is left out, and can change the value by a third or more.", "A separate calculation of its harmonic spectrum, by frozen waves, found no imaginary mode at its own wavevectors.", "The remaining notes are on the crystal's structure and ground state.", "The crystal's relaxation began in space group C2/m with 11 atoms in the primitive cell, and ended within 0.03 Å of the higher symmetry of space group P-31m.", "Without a U, the gap in r²SCAN of a compound with moments on an open d shell can be several times too narrow."]}, "run_times": {"this_property": ["Drawing of randomly displaced supercells: 1 s on 4 vCPUs (Intel Xeon).", "r²SCAN single point, 52 runs (spin-polarised): from 21 s (88 atoms, 3 k-points) to 2.1 min (110 atoms, 6 k-points) on 16 vCPUs, summing to 51 min.", "PBEsol+U single point (22 atoms, 24 k-points, spin-polarised): 27 s on 4 vCPUs (Intel Xeon).", "PBEsol+U single point (22 atoms, 128 k-points, spin-polarised): 16 s on 16 vCPUs (AMD EPYC).", "PBEsol+U relaxation, 2 runs (22 atoms, spin-polarised): 22 s (120 k-points, 2 steps) and 25 s (50 k-points, 6 steps) on 16 vCPUs.", "PBEsol+U single point with band energies, 2 runs (22 atoms, 120 k-points, spin-polarised): 17 s (bands at 12 k-points) and 66 s (bands at 104 k-points) on 16 vCPUs.", "PBEsol+U DFPT permittivity and Born charges with their ground state (22 atoms, 120 k-points, further k-points of its own for the field's response, spin-polarised): 14 min on 16 vCPUs (AMD EPYC).", "phono3py and FourPhonon, phonon Boltzmann transport with three-phonon scattering and randomly sampled four-phonon processes, after a fit of force constants to given forces (11 atoms, 729 three-phonon q-points): 3.5 min on 16 vCPUs (AMD EPYC).", "Together these used 19 vCPU-hours."]}}